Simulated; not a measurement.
{"formula": "W3MoTe6Se2", "space_group": "P-6m2", "property": "effective masses", "method": {"name": "r²SCAN+rVV10 without spin–orbit coupling or phonons, as the bare bands' conductivity masses, averaged over each edge's carriers at 300 K", "program": "The DFT code and BoltzTraP2 26.3.1"}, "notes": ["A carrier's mass is the harmonic mean over directions.", "The distance to the next band is the least at one k-point, among the states within 0.1 eV of the edge.", "Spin–orbit coupling on its heavy atoms can change the masses markedly.", "Values are capped at 50 mₑ. A heavier mass is only rough, and the interpolation's noise can make it far too light.", "The remaining notes are on the crystal's structure and ground state.", "The ground state's two gaps alone don't show whether spin–orbit coupling has inverted the bands.", "With spin–orbit coupling a gap in r²SCAN+rVV10 is usually too narrow, unless the bands are inverted, so it needn't be nearer the real one than the gap without."], "caution": "Some of these results are doubtful; see the notes after them.", "values": {"electron_mass_mₑ": 0.46, "electron_masses_by_direction_mₑ": {"in the ab plane": 0.31, "along c": "over 50"}, "electron_density_of_states_mass_mₑ": 0.94, "effective_density_of_conduction_states_at_300_K_per_cm3": 2.3e+19, "conduction_bottom_at": "K", "distance_to_the_next_conduction_band_eV": 0.73, "hole_mass_mₑ": 0.79, "hole_masses_by_direction_mₑ": {"in the ab plane": 0.54, "along c": 13}, "hole_density_of_states_mass_mₑ": 1.3, "effective_density_of_valence_states_at_300_K_per_cm3": 3.6e+19, "valence_top_at": "K", "distance_to_the_next_valence_band_eV": 0.04}, "structure": {"cell": {"a": 3.474, "c": 27.927}, "sites": [["W", "1a", 0, 0, 0], ["W", "2h", "1/3", "2/3", 0.2433], ["Mo", "1b", 0, 0, 0.5], ["Te", "2g", 0, 0, 0.178], ["Te", "2g", 0, 0, 0.3087], ["Te", "2h", "1/3", "2/3", 0.4348], ["Se", "2h", "1/3", "2/3", 0.0576]], "relaxed_in": "r²SCAN+rVV10", "starting_structure": "a calculated one from the Alexandria database"}, "ground_state": {"method": "r²SCAN+rVV10", "program": "dft", "energy_above_hull_meV_per_atom": 41, "magnetic_order": "none"}, "notes_on_the_results": {"notes": ["Electrons, whose edge lies at K: 0.31 mₑ in the ab plane and over 100000 along c, with a harmonic mean of 0.46. Their density-of-states mass, with all bands and valleys, is 0.94 mₑ. At the edge's own wavevector, the next band lies 0.79 eV higher. Among the states within 0.1 eV of the edge, that vertical distance falls to about 0.73 eV.", "Spin–orbit coupling may invert these bands, which would make these masses false.", "The remaining notes are on the crystal's structure and ground state.", "In r²SCAN+rVV10, a gap as narrow as this crystal's is often half the real one, or less."], "on_the_method": {"known_error": "Spin–orbit coupling takes much of this crystal's gap, so these masses can be far off, which our tests don't cover."}}, "run_times": {"this_property": ["r²SCAN+rVV10 single point with band energies, 5 runs (12 atoms, 162 k-points): from 14 s (bands at 44 k-points) to 51 s (bands at 320 k-points) on 16 vCPUs (AMD EPYC), summing to 2.2 min.", "r²SCAN+rVV10 single point with band energies (12 atoms, 162 k-points, bands at 1 k-point): 19 s on 4 vCPUs (AMD EPYC).", "BoltzTraP2, band interpolation and Boltzmann transport (12 atoms, 4 bands, 113 irreducible k-points): 3 s on 4 vCPUs (AMD EPYC).", "Together these used 37 vCPU-minutes."]}}